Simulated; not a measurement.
{"formula": "Si2ON2", "space_group": "Cmc2_1", "property": "point defect", "of": {"defect": "Sc on Si's site"}, "method": {"name": "DD-RSH-CAM supercell at one k-point, with the atoms relaxed from where r²SCAN left them after a search in PBEsol, and corrected for its size, with r²SCAN's changes of energy in a larger supercell of 160 atoms", "program": "VASP 6.6.1, with our DFT code for the band gap and the permittivities, and pydefect 0.10.1 for the correction", "known_error": "Four deep acceptors' levels were 0.4 to 1.2 eV deeper than measured; those tests had no larger supercell and no relaxation in the hybrid. This method failed a later check on 3d metals on a host atom's site, though it would have passed without the cases in Ge. It missed 4 of 13 measured levels, and we allowed at most a fifth. With each missed one put at a band edge, it was off by 27% of the gap on average, and a guess of mid-gap by 28%. That leaves out 32 more, which it hadn't settled or hadn't been run for. Of the 8 in hosts other than Ge it missed 1, and was off by 19%, against that guess's 23%."}, "notes": ["Charges from +1 to −2 were calculated, in a supercell of 80 atoms whose images lie 10.5 Å apart. There, at one mean-value k-point, away from Γ, VASP relaxed 21 defect structures with PBEsol, and then, with r²SCAN, the best at each charge that the defect held. A relaxation stops, often at its first step in the second functional, once it is predicted to gain under 4 meV more in the first or 8 meV in the second, and that gain is counted. One that runs out of steps may have up to 50 meV left. The size correction (after Kumagai and Oba) uses a static permittivity of 5.3 to 6.4 by axis.", "Where Sc has a partly filled d or f shell, its levels are less sure, since its starting structures and spins come from semilocal functionals, and a hybrid too can misplace such a shell.", "Only the nearest neighbours are listed, so longer bonds may be left out.", "In our tests on nine oxides of Zn, Cd or main-group metals, DD-RSH-CAM's gap was always wider than the measured one, by 0.7 eV on average. So this gap may be too wide, and levels may lie nearer one edge or both than is given.", "The remaining notes are on the crystal's structure and ground state.", "The gap in r²SCAN is typically 20 to 30% too narrow, by our tests."], "values": {"host_band_gap_eV": 8.13, "stable_charges": [0, -1], "further_charges_may_be_stable": true, "transition_levels": [{"charges": "0/-1", "above_valence_band_eV": 2.0, "below_conduction_band_eV": 6.13}], "capture_of_a_carrier": {"charge_before": 0, "captures": "electron", "zero_phonon_line_eV": 6.13, "relaxation_energy_eV": 1.31, "mean_phonon_energy_meV": 88, "huang_rhys_factor": 14.8, "classical_barrier_to_nonradiative_capture_eV": 4.45, "emission_peak_if_radiative_eV": 4.82, "emission_width_at_300_K_eV": 0.83}}, "structure": {"cell": {"a": 8.885, "b": 5.501, "c": 4.856}, "sites": [["Si", "8b", 0.1768, 0.1506, 0], ["O", "4a", 0, 0.2108, 0.0513], ["N", "8b", 0.2183, 0.1241, 0.6552]], "relaxed_in": "r²SCAN", "starting_structure": "a measured one from the Crystallography Open Database"}, "ground_state": {"method": "r²SCAN", "program": "our DFT code", "energy_above_hull_meV_per_atom": 0, "magnetic_order": "none"}, "notes_on_the_results": {"notes": ["VASP then relaxed the perfect cell and five of the defect's structures in DD-RSH-CAM, on the same lattice. The perfect cell's atoms moved by up to 0.10 Å, which gained 0.27 eV, and the defect's structures were given the same moves beforehand. The valence-band top is the perfect cell's highest level, moved by r²SCAN's step from its k-point to the true top. The gap of 8.13 eV is DD-RSH-CAM's by our DFT code on r²SCAN's structure, less the 0.11 eV by which relaxing narrowed it at the cell's k-point. DD-RSH-CAM's share of exact exchange falls from 100% at short range to 31% at long range, which is the inverse of the crystal's electronic permittivity, and is half way between at 0.3 Å.", "With r²SCAN, VASP also relaxed the states that are stable or nearly so in a larger supercell, of 160 atoms whose images lie 13.2 Å apart, and corrected them likewise. That changed their energies by −0.06 eV at 0, −0.11 eV at −1 and −0.12 eV at −2. DD-RSH-CAM wasn't run in that cell, and its energies at those charges are given the same changes.", "As the Fermi level rises through the gap, the defect's charge goes from 0 to −1. (0/−1) lies 2.00 eV above the valence-band top and 6.13 eV below the conduction-band bottom. No positive state was found to be stable in the gap (but no starting structure put a second hole into the first one's distortion).", "Counting from the valence-band top, the study from r²SCAN's energies, in HSE06's gap of 6.6 eV, has (0/−1) at 1.39 eV. That puts (0/−1) 5.21 eV below HSE06's conduction-band bottom. That study's energy at a charge of 0 isn't plain r²SCAN's, whose self-interaction tends to spread a carrier. The trapped hole's energy is taken from its orbital, as calculated in the same structure without that carrier.", "At a charge of −1, it has 1 O at 1.89 Å and 3 N at 1.99 to 2.02 Å, where Si had 1 O at 1.61 Å and 3 N at 1.72 Å. At a charge of 0, with one unpaired electron and 80% of the atoms' spin on one N, it has 1 O at 1.86 Å and 3 N at 1.98 to 2.20 Å, where Si had 1 O at 1.61 Å and 3 N at 1.72 Å, and lies 0.4 Å off the site.", "The defect's own relaxation in DD-RSH-CAM gained 0.04 eV at 0, 0.03 eV at −1 and 0.04 eV at −2. With self-interaction taken out, the study in r²SCAN traps a hole 1.39 eV from the valence-band top, at a charge of 0. Methods can differ by half an eV or more on such a carrier, even on one structure.", "At a charge of 0 the defect can capture an electron from the conduction-band bottom, which frees 6.13 eV. The atoms then move, by 2.0 amu^½ Å in mass-weighted distance, and give 1.31 eV to phonons, so the emission peaks at 4.82 eV. Of that relaxation, 0.30 eV is the correction for the cell's size, mostly for the ions' polarisation beyond it. The motion and its forces are only those within the cell. By the forces that set off that motion, the phonons' mean energy is 88 meV, and so the Huang–Rhys factor is 15. That makes the band 0.80 eV wide at half its height in the cold, and 0.83 eV at 300 K. The two states' parabolas cross 4.5 eV up, which is the classical barrier to capture without light. Any error in DD-RSH-CAM's gap passes into these energies. Stiff modes rule the phonons' mean energy, so the Huang–Rhys factor is a lower bound. This hybrid's light wasn't checked against measurement.", "These further numbers aren't settled. A state at a charge of +1 isn't counted, since a carrier is held only weakly or loosely, and a distortion that wasn't calculated might trap it. If it is counted, then by DD-RSH-CAM's own states, at +1, 0, −1 and −2, the uncounted state at a charge of +1 misses being stable by 0.74 eV.", "The functionals r²SCAN, HSE06 and DD-RSH-CAM agree that this defect can turn negative (an acceptor level), and that it is stable at a charge of 0 and −1. A level counts here however deep it is, and needn't dope the crystal. Further charges may be stable in each. The one level that can be compared is (0/−1): r²SCAN, HSE06 and DD-RSH-CAM put it 21%, 12% and 25% of the way up their gaps, and differ by 13% of the gap. These results aren't independent: each hybrid starts from r²SCAN's structures and spins and tries no other charge, and r²SCAN takes HSE06's band edges.", "Across a series of dopants on Si's site in this crystal, r²SCAN, HSE06 and DD-RSH-CAM mostly agree on the trend of the levels that all three give as values. Among 9 dopants, 36 pairs of those levels have the same charges and lie at least 5% of the gap apart in some functional, and all three put 34 of these pairs in the same order. That leaves out any level that one of them doesn't settle, on which they may agree less. On whether a dopant can turn positive, negative, both or neither anywhere in the gap, they agree for 6 of the 7 whose stable charges all three give."]}, "run_times": {"this_property": ["Our DFT code, r²SCAN DFPT permittivity and Born charges with their ground state (10 atoms, 72 k-points, further k-points of its own for the field's response): 9 s on 4 vCPUs (AMD EPYC).", "Our DFT code, RPA@r²SCAN dielectric matrix at one q-point with its ground state (10 atoms, 6 k-points, 1,065 empty bands, 150 eV screening cutoff): 17 s on 16 vCPUs (AMD EPYC).", "Our DFT code, DD-RSH-CAM single point (10 atoms, 60 k-points): 16 s on 16 vCPUs (AMD EPYC).", "Our DFT code, DD-RSH-CAM's screened stand-in single point with band energies (10 atoms, 60 k-points, bands at 2 k-points): 23 s on 16 vCPUs (AMD EPYC).", "Our DFT code, r²SCAN single point (10 atoms, 72 k-points): 4 s on 4 vCPUs (AMD EPYC).", "Our DFT code, HSE06 single point with band energies (10 atoms, 60 k-points, bands at 2 k-points): 28 s on 16 vCPUs (AMD EPYC).", "Our DFT code, r²SCAN single point with band energies (10 atoms, 180 k-points, bands at 4 k-points): 5 s on 4 vCPUs (AMD EPYC).", "Our DFT code, r²SCAN DFPT Γ-point phonons, permittivity and Born charges with their ground state (10 atoms, 72 k-points, further k-points of its own for the field's response): 14 s on 16 vCPUs (AMD EPYC).", "pydefect, finite-size charge corrections, 38 runs: 2 to 4 s each on 4 vCPUs (AMD EPYC), summing to 85 s.", "Its runs, timed or not, include those on the perfect crystal, and the semilocal search for the defect's structures."]}}